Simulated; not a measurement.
{"formula": "NiAsO2", "space_group": "R-3m", "property": "magnetocrystalline anisotropy and orbital moments", "method": {"name": "r²SCAN with spin–orbit coupling, by second variation with a local stand-in for r²SCAN's exchange–correlation kernel in the spins' response", "program": "dft", "known_error": "On 20 ferromagnetic metals in our tests, given their measured structures and orders, it had the measured easy direction for 15 and the anisotropy constant within a factor of two for 10, but another order can reverse its sign."}, "notes": ["The finest k-mesh has 8,192 points, with 39 empty bands and a smearing of 0.1 eV.", "The remaining notes are on the crystal's structure and ground state.", "r²SCAN+U can choose the wrong magnetic order, or give one to a crystal that really has none."], "caution": "The crystal's structure or ground state is in some doubt; see the notes after the results.", "values": {"anisotropy_constant_MJ_per_m3": null}, "structure": {"cell": {"a": 2.986, "c": 17.77}, "sites": [["Ni", "3a", 0, 0, 0], ["As", "3b", 0, 0, 0.5], ["O", "6c", 0, 0, 0.3942]], "relaxed_in": "r²SCAN+U (U = 2.4 eV on Ni)", "starting_structure": "a calculated one from the Alexandria database"}, "ground_state": {"method": "r²SCAN+U", "program": "dft", "energy_above_hull_meV_per_atom": 308, "magnetic_order": "ferromagnetic"}, "notes_on_the_results": {"notes": ["None of the figures below is given as a value, since it is an oxide or a halide that comes out as a metal, which is often false and then spoils the anisotropy.", "Spin–orbit coupling is added to the collinear state by second variation. In r²SCAN the spin moments within atomic spheres are Ni 1.51, O 0.07 μB. This calculation leaves out the U, so its moments and gap differ from the ground state's. The net spin moment gives μ₀M = 0.44 T.", "The spins come out lying in the plane at right angles to c. Along c they cost 0.061 meV per magnetic atom more, so K = −0.214 MJ/m³, to within about 0.020 from the k-points and their smearing.", "Orbital moments within atomic spheres, in second variation, with the spins along c and then along a, and positive where parallel to the atom's spin: Ni 0.073 and 0.071 μB.", "The remaining notes are on the crystal's structure and ground state.", "The crystal comes out as a metal with its U, which suits insulators: a U favours moments, and an order of charges or orbitals that would open a gap can be missed."]}, "run_times": {"this_property": ["r²SCAN single point with force-theorem magnetic anisotropy (4 atoms, 1,024 k-points, spin-polarised): 36 s on 4 vCPUs (AMD EPYC).", "r²SCAN single point with force-theorem magnetic anisotropy (4 atoms, 1,024 k-points, 8,192-point k-mesh for the non-self-consistent bands, spin-polarised): 26 s on 16 vCPUs (AMD EPYC).", "pymatgen, Ewald sums of magnetic dipoles: 2 s on 4 vCPUs (Intel Xeon).", "Together these used 9.5 vCPU-minutes."]}}